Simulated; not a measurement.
{"formula": "La3Pt2Ge4", "space_group": "C2/m", "property": "Bader charges", "method": {"name": "r²SCAN, with Bader's analysis of the density", "program": "our DFT code", "known_error": "In our tests on over 100 crystals, our DFT code's and VASP's mean charges of an element differed by 0.01 e in the median, and by about 0.3 e at most, in perchlorates, where our DFT code's match a calculation with all the electrons."}, "notes": ["Sites are numbered by element in the order of the structure's list, and are given only where an element's atoms differ by 0.05 e or more.", "A Bader charge is not an oxidation state: in a salt it's usually smaller, and in an alloy it also counts how the atoms share the space.", "Our own script averages the atoms' charges, and gives any maximum of the density on a bond between two like atoms of a non-metal or metalloid to those atoms.", "Electrons between the atoms, as in an electride, count as an atom's unless the density has a maximum there.", "The values leave out spin–orbit coupling."], "caution": "The crystal's structure or ground state is in some doubt; see the notes after the results.", "values": {"mean_charges_e": {"La": 1.52, "Pt": -1.31, "Ge": -0.48}, "charges_of_unlike_sites_e": {"La1": 1.56, "La2": 1.49, "Ge1": -0.27, "Ge2": -0.7}, "mean_basin_volumes_Å3": {"La": 22.3, "Pt": 25.1, "Ge": 21.8}}, "structure": {"cell": {"a": 11.365, "b": 4.389, "c": 8.765, "beta": 110.7}, "sites": [["La", "2a", 0, 0, 0], ["La", "4i", 0.3824, 0, 0.3197], ["Pt", "4i", 0.3329, 0, 0.6887], ["Ge", "4i", 0.1247, 0, 0.414], ["Ge", "4i", 0.2757, 0, 0.9366]], "relaxed_in": "r²SCAN", "starting_structure": "a calculated one from the Alexandria database"}, "ground_state": {"method": "r²SCAN", "program": "our DFT code", "energy_above_hull_meV_per_atom": 85, "magnetic_order": "none"}, "notes_on_the_results": {"notes": ["The remaining notes are on the crystal's structure and ground state.", "Started from a learned potential's guess instead, DFT relaxes the crystal into another form, with space group C2/m and 23.30 Å³ per atom, which is 85 meV per atom lower.", "The crystal lies 85 meV per atom above another structure of this formula, one built by analogy with a form of Ac₃Pt₂Ge₄, in space group C2/m too but with its atoms arranged differently."]}, "run_times": {"this_property": ["Our DFT code, r²SCAN single point with Bader charges (9 atoms, 480 k-points): 21 s on 16 vCPUs (Intel Xeon)."]}}